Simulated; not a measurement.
{"formula": "HgCd2S3", "space_group": "Cc", "property": "refractive index and optical absorption", "method": {"name": "r²SCAN+rVV10 by independent particles, moved to HSE06's gap, without excitons, local fields, phonons or spin–orbit coupling", "program": "dft", "known_error": "In our tests on 54 crystals with direct gaps over 1.2 eV, it missed the refractive index measured below the gap by 3% on average, while Abbe numbers were about a quarter too high, and absorption near the edge was often only half the measured."}, "notes": ["The onsets share the error of HSE06's gap. In our tests on 150 semiconductors to which it gave 1 to 4 eV, HSE06 missed the measured gap by 0.3 eV on average, and was up to about 1 eV too narrow in ionic ones.", "The remaining notes are on the crystal's structure and ground state.", "Without spin–orbit coupling, a narrow gap in r²SCAN+rVV10 of a compound of Sb, Te, Hg or Tl can be too wide as well as too narrow."], "values": {"refractive_index_at_long_wavelengths": 2.47, "electronic_permittivity": 6.1, "refractive_index_at_589_nm": 2.65, "refractive_index_at_589_nm_by_polarisation": {"along b": 2.65, "at 6° from a": 2.65, "nearly perpendicular to the ab plane": 2.66}, "birefringence_at_long_wavelengths": 0.007, "birefringence_at_589_nm": 0.011, "abbe_number": null, "onset_of_direct_absorption_at_1_per_μm_eV": 1.54, "onset_above_band_gap_eV": 0.02, "onset_of_direct_absorption_at_10_per_μm_eV": 2.74, "direct_absorption_at_589_nm_per_μm": 6.4, "efficiency_of_an_ideal_solar_cell_0.5_μm_thick_by_direct_absorption_percent": 30.7}, "structure": {"cell": {"a": 7.182, "b": 12.436, "c": 7.188, "beta": 109.53}, "sites": [["Hg", "4a", 0, 0.0841, 0], ["Cd", "4a", 0.0001, 0.25, 0.5002], ["Cd", "4a", 0.4985, 0.0829, 0.5002], ["S", "4a", 0.3729, 0.4159, 0.123], ["S", "4a", 0.3739, 0.2483, 0.6266], ["S", "4a", 0.3774, 0.0837, 0.1266]], "relaxed_in": "r²SCAN+rVV10", "starting_structure": "a calculated one from the Alexandria database"}, "ground_state": {"method": "r²SCAN+rVV10", "program": "dft", "energy_above_hull_meV_per_atom": 18, "magnetic_order": "none"}, "notes_on_the_results": {"notes": ["Every transition is moved up by 0.63 eV, which makes the least direct gap 1.52 eV, as in HSE06. That is also its band gap.", "The transition across r²SCAN+rVV10's least direct gap, at Γ, is allowed: its Kane energy 2|p|²/m is 7.75 eV, as a mean over polarisations. That is summed over the 3 transitions within about 0.03 eV of the lowest.", "The polarisations' onsets lie close together: their spread, from where one reaches 1 per μm to where all do, is 0.01 eV.", "Up to 9 eV, the mean ε₂, smoothed, has peaks of 4.7 at 4.3 eV, 8.5 at 6.9 eV and 7.9 at 7.9 eV.", "Light of 589 nm lies above the direct gap, so the index there is the real part of a complex one, which we haven't tested and which can change fast with the wavelength. The mean index doesn't rise from 656 nm to 486, where it is 2.68 and 2.63, so it has no Abbe number.", "Sunlight (AM1.5G) offers 28.3 mA/cm² above the band gap of 1.52 eV, of which a film 500 nm thick on a mirror, with no reflection at its front, absorbs 27.3. With only the radiative loss of a perfect absorber with that gap, a film's efficiency would be 30.7%."]}, "run_times": {"this_property": ["HSE06 single point (12 atoms, 63 k-points): 34 s on 16 vCPUs (AMD EPYC).", "r²SCAN+rVV10 single point with independent-particle optics, 2 runs (12 atoms, 96 k-points): 58 s (1 k-point for the optics, 19 empty bands) and 15 min (56 empty bands) on 4 vCPUs (AMD EPYC).", "Together these used 72 vCPU-minutes."]}}